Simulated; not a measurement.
{"formula": "SiO2", "space_group": "C2/m", "property": "orbital make-up of the electronic states", "method": {"name": "r²SCAN, with Löwdin's projections of the states", "program": "our DFT code", "known_error": "In our tests on 61 crystals, our DFT code and VASP agreed within 0.05 eV on a centre and 1 point on a share nine times in ten, but another choice of orbitals often changes a share by 10 to 60% of itself, and typically moves a centre by 0.1 eV, or by 0.3 for an early metal's d and 0.7 for a metal's p."}, "notes": ["Our DFT code projects the states on free atoms' orbitals, made orthogonal by Löwdin's method, and our own script averages over energy, so counts and shares are approximate.", "A shell's centre is the mean energy of the middle 80% of its filled states, over all its element's atoms, and its marks are the means around their 10% and 90% points. Its count includes its share of the bonds, so a formally empty shell has one too.", "What a shell has below the lowest energy that is counted, as in the 2s bands of N, O and F, is left out, so its count can be short.", "Energies are from the valence-band top, and states are counted down to −12 eV. A shell may have gaps between its marks, so its centre is a mean and needn't be a level. Weight in a distant band can pull a mark far out, and the centre too.", "The shares of the highest filled and the lowest empty state are means over any states that are degenerate with them. Those within 0.3 eV can differ, since a flatter band nearby can outweigh that state.", "The remaining notes are on the crystal's structure and ground state.", "The gap in r²SCAN is typically 20 to 30% too narrow, by our tests."], "caution": "Some of these results are doubtful; see the notes after them.", "structure": {"cell": {"a": 9.624, "b": 30.754, "c": 7.356, "beta": 91.68}, "sites": [["Si", "4g", 0, 0.0808, 0], ["Si", "8j", 0.0089, 0.2294, 0.2857], ["Si", "8j", 0.1208, 0.0496, 0.3689], ["Si", "8j", 0.1602, 0.378, 0.5269], ["Si", "8j", 0.1898, 0.1525, 0.8323], ["Si", "8j", 0.1967, 0.3014, 0.8208], ["O", "4h", 0, 0.0666, 0.5], ["O", "4h", 0, 0.2384, 0.5], ["O", "4h", 0, 0.3921, 0.5], ["O", "4i", 0.1624, 0, 0.419], ["O", "8j", 0.0643, 0.0507, 0.1605], ["O", "8j", 0.0635, 0.1835, 0.7638], ["O", "8j", 0.0654, 0.2691, 0.8203], ["O", "8j", 0.1241, 0.1101, 0.9241], ["O", "8j", 0.1684, 0.2272, 0.2272], ["O", "8j", 0.174, 0.339, 0.6715], ["O", "8j", 0.2127, 0.3225, 0.0204], ["O", "8j", 0.2178, 0.3617, 0.3354], ["O", "8j", 0.2458, 0.4196, 0.6018]], "relaxed_in": "r²SCAN", "starting_structure": "a calculated one from the Materials Project"}, "values": {"filled_shells": {"Si 3p": {"electrons_per_atom": 0.9, "centre_eV": -4.58, "lower_mark_eV": -6.9, "upper_mark_eV": -1.7}, "O 2p": {"electrons_per_atom": 5.2, "centre_eV": -2.69, "lower_mark_eV": -6.8, "upper_mark_eV": -0.4}}, "shares_within_0.3_eV_of_the_valence_band_top_percent": {"O 2p": 98, "Si 3p": 1, "the rest": 1}, "shares_within_0.3_eV_of_the_conduction_band_bottom_percent": {"Si 3p": 7, "O 2p": 3, "the rest": 90}, "shares_of_the_highest_filled_state_percent": {"O 2p": 99, "the rest": 1}, "shares_of_the_lowest_empty_state_percent": {"O 2p": 2, "Si 3p": 1, "the rest": 98}}, "ground_state": {"method": "r²SCAN", "program": "our DFT code", "energy_above_hull_meV_per_atom": 15, "magnetic_order": "none"}, "notes_on_the_results": {"notes": ["The rest of the states lies in shells that aren't named, such as most elements' outer s, or in no orbital, as between the atoms. At the conduction-band bottom it is so large that the named shells are a poor description.", "The remaining notes are on the crystal's structure and ground state.", "The crystal lies 15 meV per atom above another structure of this formula, a measured one (COD 9005017) in space group P3_221."]}, "run_times": {"this_property": ["Our DFT code, r²SCAN single point with density of states (66 atoms, 36 k-points, 288-point k-mesh for the density of states): 4.9 min on 16 vCPUs (AMD EPYC)."]}}